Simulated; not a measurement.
{"formula": "C10H13NO3", "space_group": "P-1", "property": "Bader charges", "method": {"name": "r²SCAN+rVV10, with Bader's analysis of the density", "program": "our DFT code", "known_error": "In our tests on over 100 crystals, our DFT code's and VASP's mean charges of an element differed by 0.01 e in the median, and by about 0.3 e at most, in perchlorates, where our DFT code's match a calculation with all the electrons."}, "notes": ["Sites are numbered by element in the order of the structure's list, and are given only where an element's atoms differ by 0.05 e or more.", "A Bader charge is not an oxidation state: in a salt it's usually smaller, and in an alloy it also counts how the atoms share the space.", "Our own script averages the atoms' charges, and gives any maximum of the density on a bond between two like atoms of a non-metal or metalloid to those atoms.", "The remaining notes are on the crystal's structure and ground state.", "In a crystal of molecules, the gap in r²SCAN+rVV10 was typically 35 to 45% narrower than by G₀W₀ in our tests."], "structure": {"cell": {"a": 6.517, "b": 8.689, "c": 8.918, "alpha": 107.02, "beta": 109.54, "gamma": 93.6}, "sites": [["C", "2i", 0.1199, 0.0282, 0.2033], ["C", "2i", 0.1549, 0.7634, 0.3552], ["C", "2i", 0.1708, 0.6417, 0.4263], ["C", "2i", 0.2092, 0.0599, 0.3889], ["C", "2i", 0.2215, 0.9299, 0.4569], ["C", "2i", 0.2551, 0.681, 0.6025], ["C", "2i", 0.2834, 0.2169, 0.5016], ["C", "2i", 0.305, 0.9655, 0.6347], ["C", "2i", 0.3222, 0.8415, 0.7068], ["C", "2i", 0.3639, 0.2487, 0.6753], ["H", "2i", 0.0491, 0.0413, 0.856], ["H", "2i", 0.0923, 0.7316, 0.219], ["H", "2i", 0.1177, 0.1433, 0.1776], ["H", "2i", 0.1153, 0.5154, 0.3441], ["H", "2i", 0.1213, 0.36, 0.0699], ["H", "2i", 0.2198, 0.9574, 0.1416], ["H", "2i", 0.2011, 0.543, 0.9813], ["H", "2i", 0.2914, 0.7151, 0.99], ["H", "2i", 0.2818, 0.32, 0.4567], ["H", "2i", 0.2666, 0.5856, 0.659], ["H", "2i", 0.319, 0.3036, 0.013], ["H", "2i", 0.3883, 0.8754, 0.8428], ["H", "2i", 0.4257, 0.3706, 0.7671], ["O", "2i", 0.1562, 0.6322, 0.9371], ["O", "2i", 0.2715, 0.3964, 0.0784], ["O", "2i", 0.4433, 0.1595, 0.9044], ["N", "2i", 0.3716, 0.1276, 0.7397]], "relaxed_in": "r²SCAN+rVV10", "starting_structure": "a measured one from the Crystallography Open Database"}, "values": {"mean_charges_e": {"C": 0.07, "H": 0.25, "O": -1.08, "N": -0.74}, "charges_of_unlike_sites_e": {"C1": -0.02, "C2": -0.04, "C3": -0.03, "C4": 0.01, "C5": 0.0, "C6": -0.02, "C7": 0.02, "C8": 0.36, "C9": 0.0, "C10": 0.47, "H1": 0.05, "H2": 0.08, "H3": 0.04, "H4": 0.09, "H5": 0.62, "H6": 0.05, "H7": 0.62, "H8": 0.62, "H9": 0.08, "H10": 0.07, "H11": 0.62, "H12": 0.13, "H13": 0.15, "O1": -1.27, "O2": -1.27, "O3": -0.69}, "mean_basin_volumes_Å3": {"C": 9.9, "H": 4.7, "O": 17.8, "N": 9.3}}, "ground_state": {"method": "r²SCAN+rVV10", "program": "our DFT code", "energy_above_hull_meV_per_atom": 186, "magnetic_order": "none"}, "notes_on_the_results": {"notes": ["The remaining notes are on the crystal's structure and ground state.", "Its volume ends 6% smaller than in the measured structure from which it began. The calculation leaves out thermal and zero-point expansion."]}, "run_times": {"this_property": ["Our DFT code, r²SCAN+rVV10 single point with Bader charges (54 atoms, 96 k-points): 20 s on 16 vCPUs (AMD EPYC)."]}}